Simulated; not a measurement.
{"formula": "Cu2Al2Te3Se", "space_group": "C2", "property": "lattice thermal conductivity", "of": {"temperature_K": 300}, "method": {"name": "the phonons' Boltzmann equation with three-phonon, four-phonon and isotope scattering, and wave-like tunnelling between branches, on forces from r²SCAN+rVV10", "program": "The DFT code, phono3py 4.13 and FourPhonon 1.3, with our own scripts for the force constants", "known_error": "In our test of r²SCAN near 300 K on 44 crystals that are bonded in three dimensions, it lay typically 13% above single crystals' measured values and 50% above polycrystals', and one in ten was off by a factor of 2."}, "notes": ["Te and Se are ordered here on sites with like surroundings, over which a real sample may mix them at random. The conductivity is the ordered model's. Scattering by disorder is left out, so the disordered alloy's may be several times lower, above all where it mixes unlike masses.", "The conductivity is a mean over directions, for the perfect lattice as it is at 0 K, whether or not that survives to this temperature.", "The force constants were fitted to the forces in 178 randomly displaced supercells, with Born charges found by perturbation theory with r²SCAN.", "The strongest bonds set the cubic forces' share, which says little of a loosely held atom.", "The carriers' medians are weighted by the heat that each mode carries, and that of the free path needn't be the product of the other two. These medians follow whichever modes still carry the heat, so more scattering can raise them.", "Branches are counted from the lowest at each wavevector.", "The phonons' mesh has 1,210 wavevectors, and a listed mode's share of the heat is that of all its equivalent wavevectors together. The modes nearest Γ also stand for the longer waves that the mesh misses, so their shares, and those of the lowest frequencies, depend on the mesh.", "Tunnelling between branches is in the conductivity, and is left out of the shares of the heat and of the medians.", "The grains' walls are taken to scatter every phonon. The values by axis within one grain have the bulk crystal's tunnelling.", "An element's sites are numbered in the order in which the structure lists them.", "Wavevectors q are in the reciprocal axes of the conventional cell.", "The values leave out spin–orbit coupling.", "The remaining notes are on the crystal's structure and ground state.", "r²SCAN+rVV10 puts Cu's and Ag's filled d levels too high, so such a compound's gap is typically 0.6 to 1.1 eV too narrow, and can close."], "structure": {"cell": {"a": 13.076, "b": 5.901, "c": 5.909, "beta": 116.39}, "sites": [["Cu", "4c", 0.1195, 0, 0.8569], ["Al", "4c", 0.1204, 0.474, 0.3827], ["Te", "2a", 0, 0.7421, 0], ["Te", "4c", 0.2498, 0.7359, 0.7594], ["Se", "2b", 0, 0.236, 0.5]], "relaxed_in": "r²SCAN+rVV10", "starting_structure": "a calculated one from the Open Quantum Materials Database"}, "values": {"conductivity_W_per_m_K": 8.4, "conductivity_by_axis_W_per_m_K": {"a": 8.7, "b": 8.0, "c": 8.5}, "isotopically_pure_conductivity_W_per_m_K": 8.6, "conductivity_in_100_nm_grains_W_per_m_K": 3.6, "conductivity_by_axis_within_one_100_nm_grain_W_per_m_K": {"a": 3.5, "b": 3.6, "c": 3.7}, "frequency_below_which_heat_is_carried_in_100_nm_grains_cm-1": {"50%": 48, "90%": 104}, "percent_of_heat_by_the_lowest_three_branches_in_100_nm_grains": 64, "lattice_thermal_diffusivity_mm2_per_s": 5.5, "isochoric_heat_capacity_MJ_per_m3_K": 1.52, "heat_carriers": {"median_free_path_nm": 160, "median_speed_km_per_s": 2.2, "median_lifetime_ps": 64, "percent_of_heat_capacity_that_carries_half_the_heat": 0.66}, "frequency_below_which_heat_is_carried_cm-1": {"50%": 34, "90%": 74}, "percent_of_heat_by_frequency_cm-1": {"0 to 20": 22, "20 to 30": 22, "30 to 40": 18, "40 to 50": 18, "50 to 60": 5, "60 to 70": 5, "70 to 80": 4, "80 to 90": 2, "90 to 100": 1, "over 100": 5}, "percent_of_heat_by_branch": {"1": 34, "2": 30, "3": 19, "4": 2, "5": 4, "6": 2, "7 to 24": 9}, "modes_that_carry_the_most_heat": [{"branch": 1, "at": "q = (1/5, 0, 0)", "equivalent_wavevectors": 2, "frequency_cm-1": 15, "speed_km_per_s": 2.5, "lifetime_ps": 460, "percent_of_heat": 2.2}, {"branch": 3, "at": "q = (0, 0, 1/11)", "equivalent_wavevectors": 2, "frequency_cm-1": 25, "speed_km_per_s": 4.3, "lifetime_ps": 160, "percent_of_heat": 2.1}, {"branch": 1, "at": "q = (0, 0, 1/11)", "equivalent_wavevectors": 2, "frequency_cm-1": 12, "speed_km_per_s": 2.6, "lifetime_ps": 420, "percent_of_heat": 2.1}, {"branch": 2, "at": "q = (1/5, 0, 0)", "equivalent_wavevectors": 2, "frequency_cm-1": 15, "speed_km_per_s": 2.6, "lifetime_ps": 400, "percent_of_heat": 2.0}, {"branch": 3, "at": "q = (1/5, 0, 0)", "equivalent_wavevectors": 2, "frequency_cm-1": 23, "speed_km_per_s": 3.9, "lifetime_ps": 170, "percent_of_heat": 2.0}, {"branch": 3, "at": "q = (0, 1/11, 0)", "equivalent_wavevectors": 2, "frequency_cm-1": 21, "speed_km_per_s": 4.0, "lifetime_ps": 170, "percent_of_heat": 1.9}, {"branch": 3, "at": "q = (1/5, 1/11, 0)", "equivalent_wavevectors": 4, "frequency_cm-1": 33, "speed_km_per_s": 4.2, "lifetime_ps": 81, "percent_of_heat": 1.8}, {"branch": 3, "at": "q = (0, 1/11, 1/11)", "equivalent_wavevectors": 4, "frequency_cm-1": 35, "speed_km_per_s": 4.4, "lifetime_ps": 73, "percent_of_heat": 1.7}], "heat_capacity_weighted_anharmonic_linewidth_percent_of_frequency": 1.5, "cubic_forces_at_classical_thermal_displacements_percent_of_harmonic": 20, "four_phonon_percent_of_heat_carrying_phonons_scattering": 15, "tunnelling_percent_of_conductivity": 1}, "ground_state": {"method": "r²SCAN+rVV10", "program": "dft", "energy_above_hull_meV_per_atom": 13, "magnetic_order": "none"}, "notes_on_the_results": {"notes": ["The conductivity would be 19% higher without four-phonon scattering, and 1% lower in the relaxation-time approximation.", "Our own correction for the longest sound waves, which phono3py's mesh samples poorly, gives 14% of the conductivity.", "By the fitted force constants, the lowest optical mode at Γ is 60 cm⁻¹, with 46% of its kinetic energy on Te (31% on Te2 and 16% on Te1) and 42% on Cu; and the lowest mode of the waves that double the cell, at q = (1/2, 1/2, 1/2), is 46 cm⁻¹, with 60% of its kinetic energy on Te (42% on Te2 and 18% on Te1) and 35% on Cu.", "A separate calculation of its harmonic spectrum, by frozen waves, found no imaginary mode at its own wavevectors."]}, "run_times": {"this_property": ["Drawing of randomly displaced supercells: 1 s on 4 vCPUs (AMD EPYC).", "r²SCAN+rVV10 single point, 144 runs: from 7 s (32 atoms, 9 k-points) to 32 s (40 atoms, 9 k-points) on 16 vCPUs (AMD EPYC), summing to 35 min.", "r²SCAN+rVV10 single point, 38 runs (24 atoms): from 19 s (9 k-points) to 28 s (12 k-points) on 4 vCPUs (AMD EPYC), summing to 16 min.", "r²SCAN DFPT permittivity and Born charges with their ground state (8 atoms, 128 k-points, further k-points of its own for the field's response): 50 s on 16 vCPUs (AMD EPYC).", "phono3py and FourPhonon, phonon Boltzmann transport with three-phonon scattering and randomly sampled four-phonon processes, after a fit of force constants to given forces (8 atoms, 1,210 three-phonon q-points): 5.6 min on 16 vCPUs (Intel Xeon).", "Together these used 12 vCPU-hours."]}}